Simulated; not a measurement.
{"formula": "HfS3", "space_group": "P2_1/m", "property": "relaxed structure and formation energy", "method": {"name": "r²SCAN+rVV10", "program": "dft", "known_error": "On layered crystals in our tests, it missed measured formation enthalpies by 0.08 eV per atom and volumes by 1.9% on average. Its competing phases and elements may have used one too. Put on one zero, their energies agreed within 0.13 meV per atom in nine of ten, but about one magnetic run in fifty ended in another state."}, "notes": ["A learned potential took the relaxation's first steps, and DFT finished it. No distortion of lower symmetry was looked for, except any that an order of spins or orbitals brings, so the crystal may be unstable against one.", "The values with spin–orbit coupling rest on a further run, with no atom moved. All the others leave it out.", "The hull is built from a list of measured and predicted phases of these elements, in the same method. Most of those were relaxed by a learned potential and then loosely by DFT, which in a few left the potential's cell as it was.", "In our tests the cohesive energies of 22 transition metals missed by 0.4 eV per atom on average, and a compound carries its elements' errors in proportion.", "A label such as S1 counts that element's sites, in the structure's order.", "The formation energy is relative to hcp Hf and orthorhombic S₈.", "Our list of phases has no other structure of this formula, so none was compared.", "The gap in r²SCAN+rVV10 is typically 20 to 30% too narrow, by our tests."], "values": {"formation_energy_eV_per_atom": -1.393, "energy_above_hull_meV_per_atom": 0, "cohesive_energy_eV_per_atom": 5.37, "band_gap_eV": 1.42, "gap_is_direct": false, "least_direct_gap_eV": 1.5, "density_g_per_cm3": 5.58, "volume_Å3_per_atom": 20.44, "magnetic_order": "none", "formation_energy_with_spin_orbit_eV_per_atom": -1.389, "band_gap_with_spin_orbit_eV": 1.42, "least_direct_gap_with_spin_orbit_eV": 1.49, "dimensions_of_bonding": 2, "is_polar": false, "nearest_neighbours_Å": {"S–S": 2.08, "Hf–S": 2.58}, "neighbours": {"Hf": "8 S at 2.58 to 2.71 Å", "S1": "1 S at 2.08 Å and 2 Hf at 2.59 Å", "S2": "1 S at 2.08 Å and 2 Hf at 2.60 Å", "S3": "4 Hf (2 at 2.58 and 2 at 2.71 Å)"}, "shortest_distances_of_other_pairs_Å": {"Hf–Hf": 3.6}, "lowest_mixture_of_other_formulas": [{"formula": "HfS2", "space_group": "P-3m1", "share_of_atoms": 0.75, "formation_energy_eV_per_atom": -1.806, "structure_is_from": "the Materials Project"}, {"formula": "S", "share_of_atoms": 0.25}], "energy_above_that_mixture_meV_per_atom": -39}, "measured": ["Measured: band gap 2.45 eV (monoclinic P2_1/m, single crystal, UV-VIS absorption).", "Measured: density 5.7 g/cm³.", "Measured: optical gap 1.95 eV (ZrSe3 type, diffuse reflectance spectroscopy).", "Measured on HfS3 (monoclinic ZrSe3-type, P21/m): smallest direct gap 2.3 eV (nanostructure, UV-vis-NIR absorption)."], "structure": {"cell": {"a": 5.104, "b": 3.596, "c": 8.987, "beta": 97.43}, "sites": [["Hf", "2e", 0.215, 0.25, 0.3453], ["S", "2e", 0.0301, 0.25, 0.8276], ["S", "2e", 0.6232, 0.25, 0.8301], ["S", "2e", 0.7377, 0.25, 0.4467]], "relaxed_in": "r²SCAN+rVV10", "before_relaxation": {"source": "a calculated one from the Materials Project", "space_group": "P2_1/m", "cell": {"a": 5.134, "b": 3.599, "c": 9.169, "beta": 97.56}, "sites": [["Hf", "2e", 0.2144, 0.25, 0.3486], ["S", "2e", 0.0272, 0.25, 0.822], ["S", "2e", 0.6243, 0.25, 0.8218], ["S", "2e", 0.7377, 0.25, 0.4481]]}}, "notes_on_the_results": {"notes": ["Through its 8 S, Hf shares faces with 2 Hf, edges with 4 Hf, and corners with 2 Hf.", "The strongest bonds, judged by their lengths, form layers, and the shortest contact between those is S–S at 3.63 Å.", "No moments survive from a start with parallel spins.", "The band gap is indirect, from a point near k = (0.2, 0, −0.05) to the zone-boundary point k = (0, 0, 0.5). The least direct gap lies at Γ. Here k is in the reciprocal axes of the conventional cell."]}, "run_times": {"relaxation_and_ground_state": ["r²SCAN+rVV10 single point, 2 runs (8 atoms): 5 s (40 k-points) and 16 s (60 k-points, spin-polarised) on 4 vCPUs.", "r²SCAN+rVV10 relaxation, 2 runs (8 atoms): 10 s (60 k-points, 7 steps) and 31 s (252 k-points, 4 steps) on 4 vCPUs (Intel Xeon).", "r²SCAN+rVV10 single point with band energies (8 atoms, 60 k-points, bands at 126 k-points): 14 s on 16 vCPUs (Intel Xeon).", "r²SCAN+rVV10 single point with band energies, 2 runs (8 atoms, 60 k-points): 8 s (bands at 32 k-points) and 17 s (bands at 11 k-points) on 4 vCPUs.", "r²SCAN+rVV10+SOC single point with band energies (8 atoms, 40 k-points, bands at 12 k-points): 23 s on 4 vCPUs (Intel Xeon Platinum 8488C).", "Together these used 11 vCPU-minutes."]}}